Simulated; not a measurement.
{"material": "amorphous Ga₀.₇Zr₀.₃O₁.₆₅ on 4H-SiC", "family": "amorphous insulators on GaN and silicon carbide", "design": {"channel": "4H-SiC", "host": "Ga", "guest": "Zr", "share": 0.3, "nitrogen": 0}, "what": "one periodic stack of amorphous Ga₀.₇Zr₀.₃O₁.₆₅ and 4H-SiC(0001), with two interfaces", "formula": "Ga28Zr12C120H24O78Si120", "method": "Quenched from the melt with the learned potential PET-MAD, and partly relaxed in r²SCAN with the channel's inner planes held. The barriers use this stack's line-up, HSE06 edges for the channel, and dielectric-dependent PBE0 edges for the vibrating glass. The channel is two mirrored halves, whose backs are capped with hydrogen and face each other across a gap.", "check_against_measurements": {"summary": "Barriers for holes were compared with 18 photoemission values from three groups, mostly of simple oxides on GaN. A change of insulator within one group's values was 0.63 eV off, against 1.03 eV for predicting no change, but among the metal oxides alone it was hardly better than predicting no change. Barriers for electrons failed the same check (1.6 eV off, no better than no change), and oxynitrides, the interface's own dipole and the other properties are unchecked.", "properties": {"barrier for holes": {"bar": "missed, with an error in a change of 0.63 eV, where 0.5 was allowed and predicting no change gives 1.03", "least_change_taken_as_resolved": "0.65 eV"}}, "failed": {"barrier for electrons": "an error in a change of 1.63 eV, against a bar of 0.50 and 1.60 for predicting no change"}}, "known_limit": "Against 12 measured cases on GaN and SiC, ten of this method's conduction edges were within about 0.8 eV, as often high as low. MgO's was about 3 eV too low, and that of an oxide of Al and Ti 1.5 eV too high. So a change in the barrier for electrons between insulators was no better than predicting none.", "caveats": ["By our own rule, a cell is partly crystallised if its cations' strongest Bragg peak is over half a perfect crystal's. Glassy ones have 0.15 to 0.4 of it, and some lie between.", "The hybrid's gaps of these glasses can miss those of real films by about 2 eV either way. Silica's is 9.9 eV against a measured 8.9 (Afanas'ev and Stesmans, 2000), and MgO's barriers on GaN are 2.3 eV for holes and 0.1 for electrons, against a measured 1.2 and 2.8 (Supardan and colleagues, 2019)."], "quench_ps": 13.8, "partly_crystallised": false, "strongest_bragg_peak_of_the_cations": 0.286, "barriers_ev": {"electrons": -0.501, "holes": 2.667}, "r2scan_gap_at_one_k_point_ev": 1.896, "largest_force_left_ev_angstrom": 0.287, "structure_from_learned_potential": {"lattice_angstrom": [[9.228, 5.328, 0.0], [-9.228, 5.328, 0.0], [0.0, 0.0, 45.653]], "sites_fractional": [["Si", 0.0013, 0.5031, 0.6011], ["Si", 0.1676, 0.8361, 0.6009], ["Si", 0.9968, 0.9976, 0.6], ["Si", 0.1669, 0.3365, 0.6], ["Si", 0.3376, 0.6727, 0.6011], ["Si", 0.3298, 0.169, 0.6002], ["Si", 0.4989, 0.5029, 0.5997], ["Si", 0.6662, 0.8374, 0.6007], ["Si", 0.5001, 0.0061, 0.6003], ["Si", 0.6622, 0.3337, 0.6003], ["Si", 0.8311, 0.6676, 0.6009], ["Si", 0.8355, 0.1713, 0.6006], ["C", 0.1688, 0.6699, 0.5874], ["C", 0.3334, 0.0037, 0.5864], ["C", 0.1628, 0.1673, 0.5867], ["C", 0.3332, 0.5032, 0.5868], ["C", 0.5018, 0.8391, 0.5867], ["C", 0.4972, 0.3353, 0.5863], ["C", 0.6657, 0.6699, 0.5867], ["C", 0.8327, 0.0016, 0.5869], ["C", 0.6674, 0.1701, 0.5868], ["C", 0.8317, 0.501, 0.5875], ["C", 0.9985, 0.8325, 0.5865], ["C", 0.0016, 0.3368, 0.5862], ["Si", 0.1672, 0.6673, 0.5458], ["Si", 0.3333, 0.0005, 0.5453], ["Si", 0.1656, 0.1665, 0.5452], ["Si", 0.3331, 0.5006, 0.5453], ["Si", 0.5003, 0.8344, 0.5453], ["Si", 0.4995, 0.3335, 0.5451], ["Si", 0.6666, 0.6674, 0.5453], ["Si", 0.8332, 0.0002, 0.5454], ["Si", 0.6668, 0.1673, 0.5453], ["Si", 0.8331, 0.5002, 0.5457], ["Si", 0.9996, 0.8328, 0.5453], ["Si", 0.0003, 0.3339, 0.5452], ["C", 0.1667, 0.5, 0.5315], ["C", 0.3333, 0.8333, 0.5315], ["C", 0.1667, 1.0, 0.5315], ["C", 0.3333, 0.3333, 0.5315], ["C", 0.5, 0.6667, 0.5315], ["C", 0.5, 0.1667, 0.5315], ["C", 0.6667, 0.5, 0.5315], ["C", 0.8333, 0.8333, 0.5315], ["C", 0.6667, 1.0, 0.5315], ["C", 0.8333, 0.3333, 0.5315], ["C", 0.0, 0.6667, 0.5315], ["C", 0.0, 0.1667, 0.5315], ["Si", 0.1667, 0.5, 0.49], ["Si", 0.3333, 0.8333, 0.49], ["Si", 0.1667, 1.0, 0.49], ["Si", 0.3333, 0.3333, 0.49], ["Si", 0.5, 0.6667, 0.49], ["Si", 0.5, 0.1667, 0.49], ["Si", 0.6667, 0.5, 0.49], ["Si", 0.8333, 0.8333, 0.49], ["Si", 0.6667, 1.0, 0.49], ["Si", 0.8333, 0.3333, 0.49], ["Si", 0.0, 0.6667, 0.49], ["Si", 0.0, 0.1667, 0.49], ["C", 0.1667, 0.6667, 0.4762], ["C", 0.3333, 0.0, 0.4762], ["C", 0.1667, 0.1667, 0.4762], ["C", 0.3333, 0.5, 0.4762], ["C", 0.5, 0.8333, 0.4762], ["C", 0.5, 0.3333, 0.4762], ["C", 0.6667, 0.6667, 0.4762], ["C", 0.8333, 0.0, 0.4762], ["C", 0.6667, 0.1667, 0.4762], ["C", 0.8333, 0.5, 0.4762], ["C", 0.0, 0.8333, 0.4762], ["C", 0.0, 0.3333, 0.4762], ["Si", 0.1667, 0.6667, 0.4348], ["Si", 0.3333, 0.0, 0.4348], ["Si", 0.1667, 0.1667, 0.4348], ["Si", 0.3333, 0.5, 0.4348], ["Si", 0.5, 0.8333, 0.4348], ["Si", 0.5, 0.3333, 0.4348], ["Si", 0.6667, 0.6667, 0.4348], ["Si", 0.8333, 0.0, 0.4348], ["Si", 0.6667, 0.1667, 0.4348], ["Si", 0.8333, 0.5, 0.4348], ["Si", 0.0, 0.8333, 0.4348], ["Si", 0.0, 0.3333, 0.4348], ["C", 1.0, 0.5, 0.4211], ["C", 0.1667, 0.8333, 0.4211], ["C", 0.0, 0.0, 0.4211], ["C", 0.1667, 0.3333, 0.4211], ["C", 0.3333, 0.6667, 0.4211], ["C", 0.3333, 0.1667, 0.4211], ["C", 0.5, 0.5, 0.4211], ["C", 0.6667, 0.8333, 0.4211], ["C", 0.5, 1.0, 0.4211], ["C", 0.6667, 0.3333, 0.4211], ["C", 0.8333, 0.6667, 0.4211], ["C", 0.8333, 0.1667, 0.4211], ["Si", 1.0, 0.5, 0.3797], ["Si", 0.1667, 0.8333, 0.3797], ["Si", 0.0, 0.0, 0.3797], ["Si", 0.1667, 0.3333, 0.3797], ["Si", 0.3333, 0.6667, 0.3797], ["Si", 0.3333, 0.1667, 0.3797], ["Si", 0.5, 0.5, 0.3797], ["Si", 0.6667, 0.8333, 0.3797], ["Si", 0.5, 1.0, 0.3797], ["Si", 0.6667, 0.3333, 0.3797], ["Si", 0.8333, 0.6667, 0.3797], ["Si", 0.8333, 0.1667, 0.3797], ["C", 0.1667, 0.6667, 0.3659], ["C", 0.3333, 0.0, 0.3659], ["C", 0.1667, 0.1667, 0.3659], ["C", 0.3333, 0.5, 0.3659], ["C", 0.5, 0.8333, 0.3659], ["C", 0.5, 0.3333, 0.3659], ["C", 0.6667, 0.6667, 0.3659], ["C", 0.8333, 0.0, 0.3659], ["C", 0.6667, 0.1667, 0.3659], ["C", 0.8333, 0.5, 0.3659], ["C", 0.0, 0.8333, 0.3659], ["C", 0.0, 0.3333, 0.3659], ["H", 0.1667, 0.6667, 0.3424], ["H", 0.3333, 0.0, 0.3424], ["H", 0.1667, 0.1667, 0.3424], ["H", 0.3333, 0.5, 0.3424], ["H", 0.5, 0.8333, 0.3424], ["H", 0.5, 0.3333, 0.3424], ["H", 0.6667, 0.6667, 0.3424], ["H", 0.8333, 0.0, 0.3424], ["H", 0.6667, 0.1667, 0.3424], ["H", 0.8333, 0.5, 0.3424], ["H", 0.0, 0.8333, 0.3424], ["H", 0.0, 0.3333, 0.3424], ["Si", 0.0049, 0.4997, 0.9989], ["Si", 0.1624, 0.8306, 0.9987], ["Si", 0.0009, 0.9999, 0.9995], ["Si", 0.1665, 0.3326, 1.0], ["Si", 0.3346, 0.6725, 0.9992], ["Si", 0.3327, 0.1682, 0.9991], ["Si", 0.5004, 0.5006, 0.9995], ["Si", 0.6666, 0.8331, 0.9997], ["Si", 0.5022, 0.0052, 0.9993], ["Si", 0.6686, 0.3357, 0.0009], ["Si", 0.8318, 0.6663, 0.0007], ["Si", 0.8332, 0.1688, 0.0014], ["C", 0.167, 0.668, 0.0135], ["C", 0.3321, 0.9997, 0.0123], ["C", 0.1663, 0.1665, 0.0138], ["C", 0.3337, 0.5022, 0.0124], ["C", 0.5021, 0.8378, 0.0137], ["C", 0.5004, 0.3343, 0.0136], ["C", 0.6656, 0.6667, 0.014], ["C", 0.8338, 0.0004, 0.0131], ["C", 0.6666, 0.1689, 0.0143], ["C", 0.8364, 0.5015, 0.0134], ["C", 0.9983, 0.8332, 0.0138], ["C", 0.0014, 0.3332, 0.0144], ["Si", 0.1667, 0.667, 0.0547], ["Si", 0.333, 0.9996, 0.0543], ["Si", 0.1664, 0.1665, 0.0549], ["Si", 0.3333, 0.5004, 0.0545], ["Si", 0.5003, 0.8343, 0.0548], ["Si", 0.4998, 0.3334, 0.055], ["Si", 0.6663, 0.6666, 0.0551], ["Si", 0.8336, 0.9999, 0.0549], ["Si", 0.6663, 0.1668, 0.0554], ["Si", 0.8343, 0.5004, 0.0549], ["Si", 0.9998, 0.8333, 0.055], ["Si", 0.0006, 0.3336, 0.0553], ["C", 0.1667, 0.5, 0.0688], ["C", 0.3333, 0.8333, 0.0688], ["C", 0.1667, 1.0, 0.0688], ["C", 0.3333, 0.3333, 0.0688], ["C", 0.5, 0.6667, 0.0688], ["C", 0.5, 0.1667, 0.0688], ["C", 0.6667, 0.5, 0.0688], ["C", 0.8333, 0.8333, 0.0688], ["C", 0.6667, 1.0, 0.0688], ["C", 0.8333, 0.3333, 0.0688], ["C", 0.0, 0.6667, 0.0688], ["C", 0.0, 0.1667, 0.0688], ["Si", 0.1667, 0.5, 0.1103], ["Si", 0.3333, 0.8333, 0.1103], ["Si", 0.1667, 1.0, 0.1103], ["Si", 0.3333, 0.3333, 0.1103], ["Si", 0.5, 0.6667, 0.1103], ["Si", 0.5, 0.1667, 0.1103], ["Si", 0.6667, 0.5, 0.1103], ["Si", 0.8333, 0.8333, 0.1103], ["Si", 0.6667, 1.0, 0.1103], ["Si", 0.8333, 0.3333, 0.1103], ["Si", 0.0, 0.6667, 0.1103], ["Si", 0.0, 0.1667, 0.1103], ["C", 0.1667, 0.6667, 0.1241], ["C", 0.3333, 0.0, 0.1241], ["C", 0.1667, 0.1667, 0.1241], ["C", 0.3333, 0.5, 0.1241], ["C", 0.5, 0.8333, 0.1241], ["C", 0.5, 0.3333, 0.1241], ["C", 0.6667, 0.6667, 0.1241], ["C", 0.8333, 0.0, 0.1241], ["C", 0.6667, 0.1667, 0.1241], ["C", 0.8333, 0.5, 0.1241], ["C", 0.0, 0.8333, 0.1241], ["C", 0.0, 0.3333, 0.1241], ["Si", 0.1667, 0.6667, 0.1655], ["Si", 0.3333, 0.0, 0.1655], ["Si", 0.1667, 0.1667, 0.1655], ["Si", 0.3333, 0.5, 0.1655], ["Si", 0.5, 0.8333, 0.1655], ["Si", 0.5, 0.3333, 0.1655], ["Si", 0.6667, 0.6667, 0.1655], ["Si", 0.8333, 0.0, 0.1655], ["Si", 0.6667, 0.1667, 0.1655], ["Si", 0.8333, 0.5, 0.1655], ["Si", 0.0, 0.8333, 0.1655], ["Si", 0.0, 0.3333, 0.1655], ["C", 1.0, 0.5, 0.1791], ["C", 0.1667, 0.8333, 0.1791], ["C", 0.0, 0.0, 0.1791], ["C", 0.1667, 0.3333, 0.1791], ["C", 0.3333, 0.6667, 0.1791], ["C", 0.3333, 0.1667, 0.1791], ["C", 0.5, 0.5, 0.1791], ["C", 0.6667, 0.8333, 0.1791], ["C", 0.5, 1.0, 0.1791], ["C", 0.6667, 0.3333, 0.1791], ["C", 0.8333, 0.6667, 0.1791], ["C", 0.8333, 0.1667, 0.1791], ["Si", 1.0, 0.5, 0.2206], ["Si", 0.1667, 0.8333, 0.2206], ["Si", 0.0, 0.0, 0.2206], ["Si", 0.1667, 0.3333, 0.2206], ["Si", 0.3333, 0.6667, 0.2206], ["Si", 0.3333, 0.1667, 0.2206], ["Si", 0.5, 0.5, 0.2206], ["Si", 0.6667, 0.8333, 0.2206], ["Si", 0.5, 1.0, 0.2206], ["Si", 0.6667, 0.3333, 0.2206], ["Si", 0.8333, 0.6667, 0.2206], ["Si", 0.8333, 0.1667, 0.2206], ["C", 0.1667, 0.6667, 0.2344], ["C", 0.3333, 0.0, 0.2344], ["C", 0.1667, 0.1667, 0.2344], ["C", 0.3333, 0.5, 0.2344], ["C", 0.5, 0.8333, 0.2344], ["C", 0.5, 0.3333, 0.2344], ["C", 0.6667, 0.6667, 0.2344], ["C", 0.8333, 0.0, 0.2344], ["C", 0.6667, 0.1667, 0.2344], ["C", 0.8333, 0.5, 0.2344], ["C", 0.0, 0.8333, 0.2344], ["C", 0.0, 0.3333, 0.2344], ["H", 0.1667, 0.6667, 0.2579], ["H", 0.3333, 0.0, 0.2579], ["H", 0.1667, 0.1667, 0.2579], ["H", 0.3333, 0.5, 0.2579], ["H", 0.5, 0.8333, 0.2579], ["H", 0.5, 0.3333, 0.2579], ["H", 0.6667, 0.6667, 0.2579], ["H", 0.8333, 0.0, 0.2579], ["H", 0.6667, 0.1667, 0.2579], ["H", 0.8333, 0.5, 0.2579], ["H", 0.0, 0.8333, 0.2579], ["H", 0.0, 0.3333, 0.2579], ["O", 0.9717, 0.2953, 0.6918], ["O", 0.2036, 0.2182, 0.7274], ["Ga", 0.7298, 0.9757, 0.7606], ["O", 0.8457, 0.8679, 0.9046], ["Zr", 0.1963, 0.1811, 0.932], ["O", 0.2544, 0.518, 0.6874], ["O", 0.6066, 0.557, 0.8935], ["Ga", 0.4881, 0.6257, 0.8773], ["O", 0.3459, 0.4242, 0.788], ["O", 0.3758, 0.0934, 0.8615], ["Zr", 0.5146, 0.8383, 0.939], ["O", 0.6963, 0.6663, 0.6829], ["O", 0.671, 0.0331, 0.9174], ["O", 0.5201, 0.2962, 0.7419], ["Ga", 0.3801, 0.2345, 0.7115], ["O", 0.335, 0.0037, 0.7939], ["O", 0.8574, 0.5388, 0.7894], ["O", 0.2382, 0.7866, 0.8416], ["O", 0.5585, 0.9991, 0.832], ["Ga", 0.0192, 0.0263, 0.72], ["Ga", 0.6169, 0.6699, 0.7183], ["O", 0.8635, 0.3306, 0.9182], ["O", 0.8752, 0.2767, 0.8042], ["Zr", 0.9978, 0.833, 0.9357], ["Ga", 0.8275, 0.1161, 0.6983], ["O", 0.4625, 0.7343, 0.8039], ["Ga", 0.6868, 0.1927, 0.9398], ["O", 0.1447, 0.9928, 0.9135], ["O", 0.6861, 0.3748, 0.6871], ["Ga", 0.5842, 0.1854, 0.6671], ["O", 0.0132, 0.1919, 0.9169], ["O", 0.835, 0.0866, 0.8629], ["O", 0.1366, 0.2423, 0.8331], ["O", 0.0027, 0.8977, 0.7494], ["Ga", 0.0421, 0.6889, 0.8261], ["O", 0.0164, 0.4879, 0.9639], ["O", 0.137, 0.819, 0.9634], ["Ga", 0.3337, 0.4425, 0.6622], ["O", 0.869, 0.6287, 0.9095], ["O", 0.8828, 0.0914, 0.7373], ["Ga", 0.8197, 0.8304, 0.6591], ["O", 0.8133, 0.6655, 0.6369], ["O", 0.6606, 0.8262, 0.9639], ["O", 0.1538, 0.4733, 0.7499], ["Ga", 0.9974, 0.3236, 0.9445], ["O", 0.1209, 0.9608, 0.6925], ["Ga", 0.3723, 0.9801, 0.8326], ["O", 0.5141, 0.4995, 0.9635], ["O", 0.3675, 0.6886, 0.6364], ["Zr", 0.4978, 0.8517, 0.6649], ["O", 0.8478, 0.183, 0.6358], ["Zr", 0.9703, 0.2606, 0.8431], ["Zr", 0.8425, 0.7175, 0.7712], ["Ga", 0.4768, 0.1327, 0.7658], ["O", 0.7398, 0.5935, 0.7363], ["O", 0.1105, 0.5688, 0.8081], ["O", 0.1705, 0.347, 0.637], ["Zr", 0.8499, 0.4487, 0.8865], ["O", 0.6797, 0.7827, 0.7554], ["O", 0.313, 0.1679, 0.6357], ["Ga", 0.2636, 0.9232, 0.7078], ["O", 0.3159, 0.8077, 0.6881], ["O", 0.6711, 0.8454, 0.6375], ["O", 0.0056, 0.9936, 0.9633], ["Ga", 0.7886, 0.7174, 0.878], ["O", 0.1566, 0.3206, 0.9637], ["O", 0.4845, 0.3921, 0.8395], ["O", 0.6718, 0.3385, 0.9644], ["O", 0.7652, 0.989, 0.801], ["Ga", 0.1721, 0.0029, 0.6536], ["O", 0.6441, 0.0624, 0.6851], ["Ga", 0.679, 0.1272, 0.8028], ["O", 0.6001, 0.254, 0.7978], ["Zr", 0.4798, 0.2824, 0.878], ["O", 0.4033, 0.1076, 0.6867], ["O", 0.521, 0.021, 0.9628], ["O", 0.4318, 0.5604, 0.7406], ["O", 0.519, 0.7665, 0.7042], ["O", 0.3487, 0.6969, 0.9641], ["Ga", 0.2576, 0.3775, 0.7505], ["O", 0.5062, 0.0146, 0.6366], ["Ga", 0.5062, 0.6179, 0.78], ["O", 0.3266, 0.1774, 0.9639], ["Ga", 0.6416, 0.4913, 0.6622], ["O", 0.6929, 0.3463, 0.8559], ["O", 0.8731, 0.6356, 0.8495], ["Ga", 0.2903, 0.6566, 0.8261], ["O", 0.0054, 0.4993, 0.6364], ["Zr", 0.9724, 0.4367, 0.773], ["O", 0.8356, 0.3712, 0.7421], ["O", 0.6057, 0.0532, 0.7647], ["Ga", 0.1768, 0.8934, 0.7671], ["Ga", 0.8386, 0.0419, 0.9019], ["O", 0.1714, 0.8484, 0.6362], ["O", 0.3361, 0.5427, 0.8496], ["Ga", 0.6304, 0.8697, 0.8281], ["Zr", 0.6808, 0.4442, 0.8187], ["O", 0.8723, 0.9667, 0.6899], ["O", 0.6597, 0.6117, 0.7985], ["O", 0.3423, 0.3084, 0.9028], ["O", 0.4958, 0.5021, 0.6361], ["Zr", 0.2969, 0.6506, 0.7188], ["O", 0.3101, 0.0411, 0.7409], ["O", 0.0374, 0.8071, 0.7972], ["O", 0.6272, 0.3217, 0.9116], ["O", 0.9932, 0.979, 0.6365], ["O", 0.4514, 0.7278, 0.9028], ["Ga", 0.3172, 0.3824, 0.8275], ["Ga", 0.7053, 0.4101, 0.7263], ["O", 0.1914, 0.7614, 0.7398], ["O", 0.0014, 0.4394, 0.8635], ["O", 0.8305, 0.1805, 0.9656], ["O", 0.6395, 0.3291, 0.6361], ["Zr", 0.6601, 0.5003, 0.9372], ["Ga", 0.9978, 0.3453, 0.6546], ["O", 0.4426, 0.3966, 0.687], ["O", 0.8205, 0.66, 0.9643], ["O", 0.6535, 0.7538, 0.8543]]}, "structure_after_r2scan": {"lattice_angstrom": [[9.228, 5.328, 0.0], [-9.228, 5.328, 0.0], [0.0, 0.0, 45.653]], "sites_fractional": [["Si", 0.0007, 0.5002, 0.6015], ["Si", 0.1672, 0.8339, 0.6009], ["Si", 0.9953, 0.9959, 0.5994], ["Si", 0.1662, 0.3335, 0.5995], ["Si", 0.3363, 0.6692, 0.6011], ["Si", 0.3299, 0.1672, 0.6001], ["Si", 0.4993, 0.5008, 0.5993], ["Si", 0.6656, 0.834, 0.6007], ["Si", 0.5002, 0.0026, 0.6006], ["Si", 0.6624, 0.3318, 0.5999], ["Si", 0.8317, 0.6653, 0.6003], ["Si", 0.8331, 0.1694, 0.6004], ["C", 0.1678, 0.6674, 0.5877], ["C", 0.3338, 0.0015, 0.5868], ["C", 0.1626, 0.1651, 0.5864], ["C", 0.3329, 0.5009, 0.5867], ["C", 0.5009, 0.8358, 0.587], ["C", 0.4974, 0.3335, 0.5862], ["C", 0.6659, 0.6679, 0.5866], ["C", 0.8311, 0.0001, 0.587], ["C", 0.6657, 0.1675, 0.5866], ["C", 0.8322, 0.4989, 0.5875], ["C", 0.9988, 0.8312, 0.5863], ["C", 0.0006, 0.3343, 0.5863], ["Si", 0.1669, 0.6668, 0.5458], ["Si", 0.3336, 0.0002, 0.5454], ["Si", 0.1656, 0.1661, 0.545], ["Si", 0.3331, 0.5003, 0.5452], ["Si", 0.5002, 0.834, 0.5454], ["Si", 0.4993, 0.333, 0.545], ["Si", 0.6666, 0.6671, 0.5452], ["Si", 0.8328, 0.9999, 0.5453], ["Si", 0.6663, 0.1667, 0.5452], ["Si", 0.8333, 0.4998, 0.5456], ["Si", 0.9997, 0.8325, 0.5452], ["Si", 0.0002, 0.3335, 0.5452], ["C", 0.1667, 0.5, 0.5315], ["C", 0.3333, 0.8333, 0.5315], ["C", 0.1667, 1.0, 0.5315], ["C", 0.3333, 0.3333, 0.5315], ["C", 0.5, 0.6667, 0.5315], ["C", 0.5, 0.1667, 0.5315], ["C", 0.6667, 0.5, 0.5315], ["C", 0.8333, 0.8333, 0.5315], ["C", 0.6667, 1.0, 0.5315], ["C", 0.8333, 0.3333, 0.5315], ["C", 0.0, 0.6667, 0.5315], ["C", 0.0, 0.1667, 0.5315], ["Si", 0.1667, 0.5, 0.49], ["Si", 0.3333, 0.8333, 0.49], ["Si", 0.1667, 1.0, 0.49], ["Si", 0.3333, 0.3333, 0.49], ["Si", 0.5, 0.6667, 0.49], ["Si", 0.5, 0.1667, 0.49], ["Si", 0.6667, 0.5, 0.49], ["Si", 0.8333, 0.8333, 0.49], ["Si", 0.6667, 1.0, 0.49], ["Si", 0.8333, 0.3333, 0.49], ["Si", 0.0, 0.6667, 0.49], ["Si", 0.0, 0.1667, 0.49], ["C", 0.1667, 0.6667, 0.4762], ["C", 0.3333, 0.0, 0.4762], ["C", 0.1667, 0.1667, 0.4762], ["C", 0.3333, 0.5, 0.4762], ["C", 0.5, 0.8333, 0.4762], ["C", 0.5, 0.3333, 0.4762], ["C", 0.6667, 0.6667, 0.4762], ["C", 0.8333, 0.0, 0.4762], ["C", 0.6667, 0.1667, 0.4762], ["C", 0.8333, 0.5, 0.4762], ["C", 0.0, 0.8333, 0.4762], ["C", 0.0, 0.3333, 0.4762], ["Si", 0.1667, 0.6667, 0.4348], ["Si", 0.3333, 0.0, 0.4348], ["Si", 0.1667, 0.1667, 0.4348], ["Si", 0.3333, 0.5, 0.4348], ["Si", 0.5, 0.8333, 0.4348], ["Si", 0.5, 0.3333, 0.4348], ["Si", 0.6667, 0.6667, 0.4348], ["Si", 0.8333, 0.0, 0.4348], ["Si", 0.6667, 0.1667, 0.4348], ["Si", 0.8333, 0.5, 0.4348], ["Si", 0.0, 0.8333, 0.4348], ["Si", 0.0, 0.3333, 0.4348], ["C", 1.0, 0.5, 0.4211], ["C", 0.1667, 0.8333, 0.4211], ["C", 0.0, 0.0, 0.4211], ["C", 0.1667, 0.3333, 0.4211], ["C", 0.3333, 0.6667, 0.4211], ["C", 0.3333, 0.1667, 0.4211], ["C", 0.5, 0.5, 0.4211], ["C", 0.6667, 0.8333, 0.4211], ["C", 0.5, 1.0, 0.4211], ["C", 0.6667, 0.3333, 0.4211], ["C", 0.8333, 0.6667, 0.4211], ["C", 0.8333, 0.1667, 0.4211], ["Si", 1.0, 0.5, 0.3797], ["Si", 0.1667, 0.8333, 0.3797], ["Si", 0.0, 0.0, 0.3797], ["Si", 0.1667, 0.3333, 0.3797], ["Si", 0.3333, 0.6667, 0.3797], ["Si", 0.3333, 0.1667, 0.3797], ["Si", 0.5, 0.5, 0.3797], ["Si", 0.6667, 0.8333, 0.3797], ["Si", 0.5, 1.0, 0.3797], ["Si", 0.6667, 0.3333, 0.3797], ["Si", 0.8333, 0.6667, 0.3797], ["Si", 0.8333, 0.1667, 0.3797], ["C", 0.1667, 0.6667, 0.3659], ["C", 0.3333, 0.0, 0.3659], ["C", 0.1667, 0.1667, 0.3659], ["C", 0.3333, 0.5, 0.3659], ["C", 0.5, 0.8333, 0.3659], ["C", 0.5, 0.3333, 0.3659], ["C", 0.6667, 0.6667, 0.3659], ["C", 0.8333, 0.0, 0.3659], ["C", 0.6667, 0.1667, 0.3659], ["C", 0.8333, 0.5, 0.3659], ["C", 0.0, 0.8333, 0.3659], ["C", 0.0, 0.3333, 0.3659], ["H", 0.1667, 0.6667, 0.3424], ["H", 0.3333, 0.0, 0.3424], ["H", 0.1667, 0.1667, 0.3424], ["H", 0.3333, 0.5, 0.3424], ["H", 0.5, 0.8333, 0.3424], ["H", 0.5, 0.3333, 0.3424], ["H", 0.6667, 0.6667, 0.3424], ["H", 0.8333, 0.0, 0.3424], ["H", 0.6667, 0.1667, 0.3424], ["H", 0.8333, 0.5, 0.3424], ["H", 0.0, 0.8333, 0.3424], ["H", 0.0, 0.3333, 0.3424], ["Si", 0.0052, 0.4981, 0.9991], ["Si", 0.1639, 0.8292, 0.9992], ["Si", 0.0014, 0.9985, 0.9996], ["Si", 0.1669, 0.3309, 0.0001], ["Si", 0.335, 0.6706, 0.9992], ["Si", 0.3335, 0.1672, 0.9994], ["Si", 0.5015, 0.4994, 0.9997], ["Si", 0.6672, 0.8321, 0.0], ["Si", 0.503, 0.0035, 0.9992], ["Si", 0.6691, 0.3341, 0.0013], ["Si", 0.8321, 0.6646, 0.0011], ["Si", 0.8338, 0.1671, 0.0015], ["C", 0.1678, 0.6664, 0.0135], ["C", 0.3333, 0.9989, 0.0122], ["C", 0.167, 0.1654, 0.0138], ["C", 0.3344, 0.5007, 0.0123], ["C", 0.5023, 0.8362, 0.0136], ["C", 0.5009, 0.333, 0.0137], ["C", 0.6663, 0.6658, 0.014], ["C", 0.8346, 0.9993, 0.0131], ["C", 0.6671, 0.1673, 0.0142], ["C", 0.837, 0.5001, 0.0135], ["C", 0.999, 0.8318, 0.0138], ["C", 0.0019, 0.3318, 0.0144], ["Si", 0.1668, 0.6666, 0.0548], ["Si", 0.3332, 0.9994, 0.0544], ["Si", 0.1664, 0.1662, 0.055], ["Si", 0.3335, 0.5002, 0.0545], ["Si", 0.5002, 0.8341, 0.0549], ["Si", 0.4999, 0.3332, 0.055], ["Si", 0.6663, 0.6664, 0.0552], ["Si", 0.8337, 0.9997, 0.0549], ["Si", 0.6663, 0.1665, 0.0554], ["Si", 0.8344, 0.5001, 0.055], ["Si", 0.9998, 0.833, 0.0551], ["Si", 0.0006, 0.3332, 0.0553], ["C", 0.1667, 0.5, 0.0688], ["C", 0.3333, 0.8333, 0.0688], ["C", 0.1667, 1.0, 0.0688], ["C", 0.3333, 0.3333, 0.0688], ["C", 0.5, 0.6667, 0.0688], ["C", 0.5, 0.1667, 0.0688], ["C", 0.6667, 0.5, 0.0688], ["C", 0.8333, 0.8333, 0.0688], ["C", 0.6667, 1.0, 0.0688], ["C", 0.8333, 0.3333, 0.0688], ["C", 0.0, 0.6667, 0.0688], ["C", 0.0, 0.1667, 0.0688], ["Si", 0.1667, 0.5, 0.1103], ["Si", 0.3333, 0.8333, 0.1103], ["Si", 0.1667, 1.0, 0.1103], ["Si", 0.3333, 0.3333, 0.1103], ["Si", 0.5, 0.6667, 0.1103], ["Si", 0.5, 0.1667, 0.1103], ["Si", 0.6667, 0.5, 0.1103], ["Si", 0.8333, 0.8333, 0.1103], ["Si", 0.6667, 1.0, 0.1103], ["Si", 0.8333, 0.3333, 0.1103], ["Si", 0.0, 0.6667, 0.1103], ["Si", 0.0, 0.1667, 0.1103], ["C", 0.1667, 0.6667, 0.1241], ["C", 0.3333, 0.0, 0.1241], ["C", 0.1667, 0.1667, 0.1241], ["C", 0.3333, 0.5, 0.1241], ["C", 0.5, 0.8333, 0.1241], ["C", 0.5, 0.3333, 0.1241], ["C", 0.6667, 0.6667, 0.1241], ["C", 0.8333, 0.0, 0.1241], ["C", 0.6667, 0.1667, 0.1241], ["C", 0.8333, 0.5, 0.1241], ["C", 0.0, 0.8333, 0.1241], ["C", 0.0, 0.3333, 0.1241], ["Si", 0.1667, 0.6667, 0.1655], ["Si", 0.3333, 0.0, 0.1655], ["Si", 0.1667, 0.1667, 0.1655], ["Si", 0.3333, 0.5, 0.1655], ["Si", 0.5, 0.8333, 0.1655], ["Si", 0.5, 0.3333, 0.1655], ["Si", 0.6667, 0.6667, 0.1655], ["Si", 0.8333, 0.0, 0.1655], ["Si", 0.6667, 0.1667, 0.1655], ["Si", 0.8333, 0.5, 0.1655], ["Si", 0.0, 0.8333, 0.1655], ["Si", 0.0, 0.3333, 0.1655], ["C", 1.0, 0.5, 0.1791], ["C", 0.1667, 0.8333, 0.1791], ["C", 0.0, 0.0, 0.1791], ["C", 0.1667, 0.3333, 0.1791], ["C", 0.3333, 0.6667, 0.1791], ["C", 0.3333, 0.1667, 0.1791], ["C", 0.5, 0.5, 0.1791], ["C", 0.6667, 0.8333, 0.1791], ["C", 0.5, 1.0, 0.1791], ["C", 0.6667, 0.3333, 0.1791], ["C", 0.8333, 0.6667, 0.1791], ["C", 0.8333, 0.1667, 0.1791], ["Si", 1.0, 0.5, 0.2206], ["Si", 0.1667, 0.8333, 0.2206], ["Si", 0.0, 0.0, 0.2206], ["Si", 0.1667, 0.3333, 0.2206], ["Si", 0.3333, 0.6667, 0.2206], ["Si", 0.3333, 0.1667, 0.2206], ["Si", 0.5, 0.5, 0.2206], ["Si", 0.6667, 0.8333, 0.2206], ["Si", 0.5, 1.0, 0.2206], ["Si", 0.6667, 0.3333, 0.2206], ["Si", 0.8333, 0.6667, 0.2206], ["Si", 0.8333, 0.1667, 0.2206], ["C", 0.1667, 0.6667, 0.2344], ["C", 0.3333, 0.0, 0.2344], ["C", 0.1667, 0.1667, 0.2344], ["C", 0.3333, 0.5, 0.2344], ["C", 0.5, 0.8333, 0.2344], ["C", 0.5, 0.3333, 0.2344], ["C", 0.6667, 0.6667, 0.2344], ["C", 0.8333, 0.0, 0.2344], ["C", 0.6667, 0.1667, 0.2344], ["C", 0.8333, 0.5, 0.2344], ["C", 0.0, 0.8333, 0.2344], ["C", 0.0, 0.3333, 0.2344], ["H", 0.1667, 0.6667, 0.2579], ["H", 0.3333, 0.0, 0.2579], ["H", 0.1667, 0.1667, 0.2579], ["H", 0.3333, 0.5, 0.2579], ["H", 0.5, 0.8333, 0.2579], ["H", 0.5, 0.3333, 0.2579], ["H", 0.6667, 0.6667, 0.2579], ["H", 0.8333, 0.0, 0.2579], ["H", 0.6667, 0.1667, 0.2579], ["H", 0.8333, 0.5, 0.2579], ["H", 0.0, 0.8333, 0.2579], ["H", 0.0, 0.3333, 0.2579], ["O", 0.9778, 0.2743, 0.6908], ["O", 0.2241, 0.1942, 0.7289], ["Ga", 0.7467, 0.9642, 0.7621], ["O", 0.851, 0.8628, 0.905], ["Zr", 0.1986, 0.1774, 0.9322], ["O", 0.2597, 0.5023, 0.6877], ["O", 0.616, 0.5481, 0.8926], ["Ga", 0.5039, 0.6234, 0.8762], ["O", 0.3636, 0.4075, 0.7883], ["O", 0.3882, 0.0826, 0.8613], ["Zr", 0.5156, 0.8327, 0.939], ["O", 0.7003, 0.6504, 0.6831], ["O", 0.6749, 0.0281, 0.9167], ["O", 0.5226, 0.2649, 0.7402], ["Ga", 0.3967, 0.2327, 0.7089], ["O", 0.3425, 0.9858, 0.7933], ["O", 0.8612, 0.5294, 0.7896], ["O", 0.2566, 0.7819, 0.8413], ["O", 0.5823, 0.0025, 0.8312], ["Ga", 0.0258, 0.0041, 0.7205], ["Ga", 0.6258, 0.6571, 0.719], ["O", 0.8647, 0.3247, 0.9188], ["O", 0.8874, 0.2841, 0.8039], ["Zr", 0.0025, 0.8294, 0.9367], ["Ga", 0.8355, 0.096, 0.6986], ["O", 0.4539, 0.7224, 0.798], ["Ga", 0.6874, 0.1867, 0.94], ["O", 0.149, 0.9895, 0.9141], ["O", 0.694, 0.3625, 0.6874], ["Ga", 0.6079, 0.1784, 0.6658], ["O", 0.0155, 0.1876, 0.9168], ["O", 0.8425, 0.0745, 0.8619], ["O", 0.1442, 0.2463, 0.8331], ["O", 0.0155, 0.873, 0.7483], ["Ga", 0.057, 0.6827, 0.8282], ["O", 0.0168, 0.4855, 0.9641], ["O", 0.1412, 0.817, 0.9638], ["Ga", 0.3352, 0.4325, 0.6606], ["O", 0.8761, 0.6246, 0.9105], ["O", 0.8978, 0.0724, 0.7371], ["Ga", 0.8154, 0.8138, 0.6586], ["O", 0.8173, 0.6609, 0.6363], ["O", 0.6621, 0.826, 0.9641], ["O", 0.1651, 0.4379, 0.7491], ["Ga", 0.9989, 0.3215, 0.945], ["O", 0.136, 0.9647, 0.6911], ["Ga", 0.392, 0.9745, 0.8319], ["O", 0.5176, 0.4974, 0.9635], ["O", 0.3643, 0.6816, 0.6367], ["Zr", 0.4976, 0.8369, 0.6654], ["O", 0.8374, 0.1821, 0.6359], ["Zr", 0.9797, 0.2667, 0.8416], ["Zr", 0.8497, 0.7014, 0.7718], ["Ga", 0.4803, 0.1028, 0.7643], ["O", 0.7392, 0.5726, 0.737], ["O", 0.1126, 0.5487, 0.8122], ["O", 0.1679, 0.3396, 0.6365], ["Zr", 0.8545, 0.4442, 0.8872], ["O", 0.6922, 0.772, 0.7556], ["O", 0.3115, 0.1663, 0.6357], ["Ga", 0.2862, 0.9324, 0.7013], ["O", 0.3117, 0.785, 0.6912], ["O", 0.6687, 0.8355, 0.6379], ["O", 0.0076, 0.9911, 0.9634], ["Ga", 0.801, 0.7105, 0.8788], ["O", 0.1567, 0.3171, 0.9637], ["O", 0.4911, 0.3782, 0.8396], ["O", 0.673, 0.3362, 0.9647], ["O", 0.7928, 0.9937, 0.8018], ["Ga", 0.163, 0.0007, 0.6514], ["O", 0.6518, 0.0466, 0.6855], ["Ga", 0.6985, 0.1292, 0.8005], ["O", 0.6008, 0.2386, 0.7963], ["Zr", 0.4847, 0.2716, 0.8782], ["O", 0.4241, 0.1072, 0.6851], ["O", 0.5234, 0.0179, 0.9625], ["O", 0.4436, 0.5432, 0.7405], ["O", 0.5219, 0.7489, 0.7039], ["O", 0.3498, 0.6934, 0.9639], ["Ga", 0.2766, 0.3543, 0.7518], ["O", 0.5106, 0.0061, 0.6372], ["Ga", 0.5153, 0.6101, 0.7806], ["O", 0.3287, 0.1766, 0.964], ["Ga", 0.6424, 0.4766, 0.6623], ["O", 0.703, 0.3406, 0.8558], ["O", 0.8905, 0.6313, 0.8515], ["Ga", 0.306, 0.6529, 0.824], ["O", 0.0047, 0.4929, 0.637], ["Zr", 0.0091, 0.4632, 0.7699], ["O", 0.8531, 0.3666, 0.7424], ["O", 0.6265, 0.0461, 0.7635], ["Ga", 0.1809, 0.8546, 0.7675], ["Ga", 0.8436, 0.0357, 0.9029], ["O", 0.1712, 0.8465, 0.6364], ["O", 0.3553, 0.5418, 0.8484], ["Ga", 0.7025, 0.9221, 0.8376], ["Zr", 0.6849, 0.427, 0.8175], ["O", 0.875, 0.9435, 0.6903], ["O", 0.6656, 0.5985, 0.7989], ["O", 0.3463, 0.299, 0.9022], ["O", 0.4986, 0.4993, 0.6357], ["Zr", 0.3011, 0.625, 0.7204], ["O", 0.3214, 0.973, 0.7399], ["O", 0.0447, 0.794, 0.7987], ["O", 0.6305, 0.3132, 0.9119], ["O", 0.988, 0.9771, 0.636], ["O", 0.4683, 0.723, 0.9026], ["Ga", 0.3287, 0.3767, 0.8277], ["Ga", 0.7142, 0.3924, 0.7271], ["O", 0.1496, 0.6725, 0.7515], ["O", 0.0082, 0.4282, 0.8664], ["O", 0.8316, 0.1776, 0.9656], ["O", 0.6414, 0.3243, 0.636], ["Zr", 0.6628, 0.495, 0.9381], ["Ga", 0.9964, 0.3367, 0.6544], ["O", 0.4479, 0.3875, 0.6851], ["O", 0.8216, 0.6569, 0.9645], ["O", 0.6742, 0.7548, 0.8543]]}, "definitions": "The barrier for holes is the channel's valence edge less the insulator's, and that for electrons is the insulator's conduction edge less the channel's. By our own rule, the glass's valence edge passes over one filled level for every 20 anions, which in oxides usually puts it 0.2 to 0.7 eV under the highest, and with nitrogen can put it further. Its conduction edge passes over up to as many empty levels that are spread over fewer than ten atoms.", "run_times": ["r²SCAN and HSE06 on the channel's crystal (8 atoms): 8 s on 16 vCPUs (Intel Xeon).", "melt, quench and vibrations of the glass with PET-MAD, 6 runs (114 atoms): 2,698 to 2,878 s each on 4 vCPUs (AMD EPYC).", "r²SCAN relaxation of the glass in the DFT code, 6 runs (114 atoms): 90 to 799 s each on 16 vCPUs (AMD EPYC, Intel Xeon).", "levels of the glass in the DFT code, once with HSE06 and twice with dielectric-dependent PBE0, 6 runs (114 atoms): 331 to 737 s each on 16 vCPUs (AMD EPYC, Intel Xeon).", "melt and quench of the insulator on the channel with PET-MAD, 10 runs (286 atoms): 660 to 1,537 s each on 16 vCPUs (AMD EPYC, Intel Xeon).", "r²SCAN relaxation of the stack in the DFT code, 10 runs (382 atoms): 188 to 759 s each on 16 vCPUs (AMD EPYC, Intel Xeon)."]}